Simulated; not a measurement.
{"formula": "BiSeBr", "space_group": "Pnma", "property": "quasiparticle band gap", "method": {"name": "G₀W₀ from r²SCAN, without phonons or spin–orbit coupling, but for the values that name the coupling", "program": "dft", "known_error": "In our tests on nine simple compounds of Tl, Pb or Bi, G₀W₀ from r²SCAN was 0.3 eV too wide on average with spin–orbit coupling."}, "notes": ["For the gap with spin–orbit coupling, each band edge is moved as the coupling moves it in r²SCAN.", "The DFT code gives the quasiparticle levels, and our own scripts extrapolate them in plane waves and k-points and interpolate them onto a denser mesh of k-points.", "Coordinates of k are in the reciprocal axes of the conventional cell."], "structure": {"cell": {"a": 8.295, "b": 4.114, "c": 10.473}, "sites": [["Bi", "4c", 0.1305, 0.25, 0.1336], ["Se", "4c", 0.3191, 0.25, 0.4513], ["Br", "4c", 0.0204, 0.25, 0.6863]], "relaxed_in": "r²SCAN+rVV10", "starting_structure": "a calculated one from the Materials Project"}, "values": {"band_gap_eV": 2.45, "gap_type": "indirect", "valence_top_at": "near k = (0, 0.17, 0)", "conduction_bottom_at": "near k = (0.26, 0, 0.28)", "least_direct_gap_eV": 2.6, "least_direct_gap_at": "near k = (0.25, 0, 0.25)", "numerical_error_eV": 0.06, "quasiparticle_weight_at_valence_top": 0.77, "quasiparticle_weight_at_conduction_bottom": 0.79, "gap_between_the_same_states_in_r²SCAN_eV": 1.89, "gap_between_the_same_states_with_bare_exchange_eV": 6.9, "band_gap_with_spin_orbit_eV": 1.75, "gap_type_with_spin_orbit": "indirect, but nearly direct", "conduction_bottom_with_spin_orbit_at": "Γ", "least_direct_gap_with_spin_orbit_eV": 1.79}, "measured": ["Measured: optical gap 1.54 eV (light polarised E perpendicular to c).", "Measured on BiSeBr (Pnma): smallest direct gap 1.54 eV (film, room-temperature photoluminescence peak)."], "ground_state": {"method": "r²SCAN+rVV10", "program": "dft", "energy_above_hull_meV_per_atom": 0, "band_gap_eV": 1.87, "band_gap_with_spin_orbit_eV": 1.18, "magnetic_order": "none"}, "notes_on_the_results": {"notes": ["G₀W₀ starts from r²SCAN without rVV10, whose gap on this structure is 1.89 eV.", "On 20 k-points, with the screening and the empty bands cut off at 100 eV, G₀W₀'s gap is an unconverged 2.34 eV. Extrapolating the mesh, from 8 and 20 points, changes that by −0.01 eV. Extrapolating the basis, by runs with harder PAW files and cutoffs of up to 260 eV on a coarser mesh, and by a remainder that is fitted to higher cutoffs in small cells, changes it by +0.12 eV. An edge lies between the mesh's points, where the correction is interpolated. The numerical error is about ±0.06 eV, mostly from the basis."]}, "run_times": {"this_property": ["G₀W₀@r²SCAN quasiparticle energies with their ground state, 4 runs (12 atoms): from 36 s (2 k-points, 888 bands, 100 eV screening cutoff) to 1.9 min (2 k-points, 1,832 bands, 165 eV screening cutoff) on 4 vCPUs (Intel Xeon), summing to 4.7 min.", "G₀W₀@r²SCAN quasiparticle energies with their ground state, 2 runs (12 atoms): 60 s (2 k-points, 3,514 bands, 260 eV screening cutoff) and 81 s (20 k-points, 888 bands, 100 eV screening cutoff) on 16 vCPUs.", "r²SCAN+rVV10 single point with band energies, 2 runs (12 atoms, 36 k-points): 16 s (bands at 3 k-points) and 20 s (bands at 8 k-points) on 4 vCPUs (Intel Xeon).", "r²SCAN single point, 2 runs (12 atoms): 10 s (36 k-points) and 19 s (120 k-points) on 4 vCPUs (AMD EPYC).", "r²SCAN single point with band energies (12 atoms, 36 k-points, bands at 68 k-points): 9 s on 16 vCPUs (AMD EPYC).", "r²SCAN single point with band energies, 3 runs (12 atoms, 36 k-points): from 13 s (bands at 10 k-points) to 21 s (bands at 45 k-points) on 4 vCPUs (AMD EPYC), summing to 48 s.", "r²SCAN+SOC single point with band energies (12 atoms, 36 k-points, with a search for the band edges over many further k-points): 16 s on 16 vCPUs (Intel Xeon).", "r²SCAN single point with band energies (12 atoms, 36 k-points, bands at 3 k-points): 12 s on 4 vCPUs (Intel Xeon).", "Together these used 71 vCPU-minutes."]}}